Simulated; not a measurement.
{"formula": "CaFeOSe", "space_group": "Pnma", "property": "surface energy and band edges", "of": {"face": "(0 1 3)", "termination": "O, with Fe at 0.28 Å beneath it as cut"}, "method": {"name": "r²SCAN on a slab, with HSE06 for the band edges that are marked so", "program": "dft", "known_error": "Magnets with a gap are untested, and on ten faces of other crystals ionisation energies were on average 0.8 eV too low in r²SCAN and 0.4 eV off in HSE06, and up to 1.7 and 1.1 too low."}, "notes": ["The slab was started in the crystal's magnetic order, and no other was tried at the face.", "The band edges are the crystal's own, and leave out the face's states in the gap.", "The moments are sizes, for each element's outermost atoms, however deep those lie. Each is within a sphere whose radius is about 0.4 of its atom's shortest bond, so a change in that bond at the face changes the value by that alone.", "The cut breaks 3.9 Ca–O (2.32 Å), 3.9 Ca–Se (3.04 Å) and 3.9 Fe–Se (2.57 Å) bonds per nm², for the two new faces together.", "The slab's atoms weren't shaken in DFT, so any distortion that orders the orbitals at the face may have been missed. In our tests with a U on six faces whose ions have a choice of orbitals, shaking lowered two surface energies, by 12 and 23%.", "The slab is bare and stoichiometric. A learned potential (PET-OMat) chose its cut and starting positions, from which r²SCAN relaxed it, with its middle held. A reconstruction may have been missed.", "The remaining notes are on the crystal's structure and ground state.", "r²SCAN can choose the wrong magnetic order, or give one to a crystal that really has none.", "r²SCAN puts the magnetic metals Cr, Fe and Co too low in energy beside many of their compounds, so this crystal's energy above the hull may be too high."], "caution": "The crystal's structure or ground state is in some doubt; see the notes after the results.", "structure": {"cell": {"a": 5.897, "b": 3.91, "c": 13.034}, "sites": [["Ca", "4c", 0.2467, 0.25, 0.0818], ["Fe", "4c", 0.1137, 0.25, 0.7928], ["O", "4c", 0.2995, 0.25, 0.6751], ["Se", "4c", 0.2432, 0.25, 0.4029]], "relaxed_in": "r²SCAN", "starting_structure": "a calculated one from the Materials Project", "slab": {"atoms": 96, "thickness_A": 17.4, "surface_cell": {"a": 5.9, "b": 17.53, "gamma": 90.0}}}, "values": {"surface_energy_J_per_m2": 0.47, "ionisation_energy_eV": 4.01, "electron_affinity_eV": 2.66, "ionisation_energy_hse06_eV": 5.16, "electron_affinity_hse06_eV": 2.11, "gap_at_face_eV": 1.08, "filled_surface_states_above_valence_top_eV": 0.27, "tensile_surface_stress_averaged_over_directions_N_per_m": 0.4, "outer_atoms_move_out_from_slab_middle_A": {"O": -0.37}, "moment_within_spheres_of_topmost_atoms_μB": {"Fe": 3.03}, "their_moment_within_spheres_in_the_crystal_μB": {"Fe": 3.03}}, "ground_state": {"method": "r²SCAN", "program": "dft", "energy_above_hull_meV_per_atom": 45, "magnetic_order": "antiferromagnetic"}, "notes_on_the_results": {"notes": ["The remaining notes are on the crystal's structure and ground state.", "Without a U, the gap in r²SCAN of a compound with moments on an open d shell can be several times too narrow."]}, "run_times": {"this_property": ["The learned potential PET-OMat, first guess at the structure, which DFT may not use (16 atoms): 14 s on 4 vCPUs (AMD EPYC).", "The learned potential PET-OMat, screening and relaxations of candidate slabs, 3 runs (at most 96 atoms): from 39 s (1 face) to 7.0 min (12 faces) on 16 vCPUs (AMD EPYC), summing to 8.7 min.", "r²SCAN relaxation in a fixed cell, 9 runs (spin-polarised, cell with vacuum): from 22 s (16 atoms, 15 k-points, 6 steps) to 3.3 min (96 atoms, 3 k-points, 6 steps) on 16 vCPUs, summing to 16 min.", "r²SCAN single point, 14 runs (spin-polarised): from 16 s (16 atoms, 40 k-points, cell with vacuum) to 3.9 min (48 atoms, 70 k-points, cell with vacuum) on 16 vCPUs, summing to 19 min.", "r²SCAN single point, 2 runs (16 atoms, spin-polarised): 22 s (15 k-points, cell with vacuum) and 45 s (72 k-points) on 4 vCPUs (AMD EPYC).", "r²SCAN single point with band energies, 4 runs (spin-polarised, cell with vacuum): from 2.3 min (32 atoms, 40 k-points, bands at 33 k-points) to 13 min (96 atoms, 8 k-points, bands at 18 k-points) on 16 vCPUs (AMD EPYC), summing to 23 min.", "r²SCAN single point with band energies (16 atoms, 24 k-points, bands at 1 k-point, spin-polarised): 21 s on 4 vCPUs (AMD EPYC).", "HSE06 single point with band energies (16 atoms, 24 k-points, bands at 2 k-points, spin-polarised): 69 s on 16 vCPUs (AMD EPYC).", "HSE06 single point, 4 runs (spin-polarised, cell with vacuum): from 75 s (16 atoms, 15 k-points) to 7.7 min (64 atoms, 3 k-points) on 16 vCPUs (AMD EPYC), summing to 20 min.", "Together these used 24 vCPU-hours.", "These runs were for 4 cuts of its faces together."]}}